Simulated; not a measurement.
{"formula": "Mn2InC", "space_group": "P6_3/mmc", "property": "electric field gradients and quadrupole couplings", "method": {"name": "r²SCAN", "program": "dft", "known_error": "In our tests on 74 crystals, none a known magnet or with a U, 83 quadrupole couplings lay typically 10% from the measured ones, but small ones can be far off, and in four salts with nearly degenerate d orbitals Fe's Mössbauer splittings were mostly 1.6 to 3 times too large."}, "notes": ["The gradients are for atoms at rest. Vzz is the tensor's principal value of largest size. A coupling is the size of eQVzz/h, for the isotope's tabulated quadrupole moment Q (Stone, IAEA, INDC(NDS)-0833, 2021).", "Spin–orbit coupling is left out, which can move the gradients at and beside In. In our tests it moved some heavy elements' by next to nothing, and Bi's in Bi₂Se₃ by over half.", "The gradients are those of the magnetic state, whose order, uneven filling of the orbitals or slight distortion can give a site a gradient or an asymmetry that the structure's symmetry forbids. Where it makes a site's atoms differ, the largest is given. An NQR line leaves out the hyperfine field of that order, which would split it.", "The remaining notes are on the crystal's structure and ground state.", "r²SCAN can give a metal moments that are too large, or that the real one lacks, and can choose the wrong order."], "caution": "Some of these results are doubtful; see the notes after them.", "structure": {"cell": {"a": 3.017, "c": 13.061}, "sites": [["Mn", "4f", "1/3", "2/3", 0.5756], ["In", "2c", "1/3", "2/3", 0.25], ["C", "2a", 0, 0, 0]], "relaxed_in": "r²SCAN", "starting_structure": "a calculated one from the Open Quantum Materials Database"}, "values": {"sites": {"Mn": {"Vzz_1e21_V_per_m2": -0.12, "asymmetry": 0.0, "isotope": "55Mn", "quadrupole_coupling_size_MHz": 0.964, "highest_NQR_line_MHz": 0.289}, "In": {"Vzz_1e21_V_per_m2": -14.3, "asymmetry": 0.0, "Vzz_axis": "along c", "isotope": "115In", "quadrupole_coupling_size_MHz": 266, "highest_NQR_line_MHz": 44.3}, "C": {"Vzz_1e21_V_per_m2": 0.52, "asymmetry": 0.0}}}, "ground_state": {"method": "r²SCAN", "program": "dft", "energy_above_hull_meV_per_atom": 35, "magnetic_order": "antiferromagnetic"}, "notes_on_the_results": {"notes": ["By Löwdin's projections, In's p orbital along the axis of Vzz holds 1.01 electrons, and the two across it 0.70 each on average. These counts move charge from anions to cations, so they compare only between sites with like neighbours, and to about 0.03 electron. In our tests such counts followed large changes of a gradient, but not always those of about 10%.", "At Mn and C, a coarser mesh of k-points may change the gradient by up to a quarter, or by 0.04 × 10²¹ V/m² where it is small."]}, "run_times": {"this_property": ["r²SCAN single point with electric field gradients, 2 runs (8 atoms, spin-polarised): 26 s (2,205 k-points) and 52 s (5,103 k-points) on 16 vCPUs (AMD EPYC).", "r²SCAN single point (8 atoms, 1,024 k-points, spin-polarised): 20 s on 16 vCPUs (AMD EPYC).", "Together these used 26 vCPU-minutes."]}}